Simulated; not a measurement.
{"formula": "Ge3SiTe4", "space_group": "Pmn2_1", "property": "spontaneous polarisation and its reversal", "method": {"name": "r²SCAN+rVV10, with a search for a non-polar structure from which the Berry phase could be followed, at 0 K", "program": "The DFT code, with our own scripts for that search", "known_error": "In our tests on eight crystals a second program repeated the reference's energy within about 4 meV per atom, but those references all had sound paths to their crystals, and lay less than 200 meV per atom above them."}, "notes": ["The reference was relaxed with its symmetry held, and is given with its own axes, origin and order of sites.", "The search went on to far references, which take a large shear, or a shift of over 1.2 Å for some atom or 0.56 Å as a root mean square.", "Of five far references that were found, DFT was given only the one that a learned potential, PET-OMat, chose after relaxing each itself. No value here is the potential's.", "References were sought only in the crystal's primitive cell. An antipolar order that needs a larger cell wasn't tried, and could lie far lower, even below the crystal.", "The values leave out spin–orbit coupling.", "The remaining notes are on the crystal's structure and ground state.", "The ground state's two gaps alone don't show whether spin–orbit coupling has inverted the bands."], "caution": "The crystal's structure or ground state is in some doubt; see the notes after the results.", "structure": {"cell": {"a": 11.828, "b": 5.929, "c": 5.978}, "sites": [["Ge", "2a", 0, 0.233, 0], ["Ge", "4b", 0.25, 0.2628, 0.4998], ["Si", "2a", 0, 0.7764, 0.4968], ["Te", "2a", 0, 0.244, 0.5379], ["Te", "2a", 0, 0.7507, 0.0476], ["Te", "4b", 0.2465, 0.7504, 0.5385]], "relaxed_in": "r²SCAN+rVV10", "starting_structure": "a calculated one from the Alexandria database"}, "values": {"spontaneous_polarisation_μC_per_cm2": null, "switching_barrier_upper_bound_meV_per_atom": null, "polar_well_depth_upper_bound_meV_per_atom": 11.8, "ideal_switching_field_upper_bound_MV_per_cm": null, "reference_energy_above_the_crystal_meV_per_atom": 11.8, "reference_structure": {"space_group": "Pmmn", "origin_choice": 2, "cell": {"a": 5.905, "b": 11.812, "c": 5.947}, "sites": [["Ge", "2a", 0.25, 0.25, 0.2238], ["Ge", "4e", 0.25, 0.0008, 0.7243], ["Si", "2b", 0.25, 0.75, 0.213], ["Te", "2a", 0.25, 0.25, 0.748], ["Te", "2b", 0.25, 0.75, 0.7573], ["Te", "4e", 0.25, 0.5036, 0.2476]]}}, "ground_state": {"method": "r²SCAN+rVV10", "program": "dft", "energy_above_hull_meV_per_atom": 110, "magnetic_order": "none"}, "notes_on_the_results": {"notes": ["No polarisation or barrier is given. The reference is a non-polar structure halfway to the reversed crystal, but it has no gap, or one under 0.15 eV, in r²SCAN+rVV10 (whose gaps are usually too narrow). Each atom is taken straight to a nearby place of its kind in the reversed copy, so routes on which a group turns far, and most on which layers slide, aren't tried.", "Another reference, in space group I4/mmm, lies 13.5 meV per atom above the crystal. It gives no polarisation, since it has no gap, or one under 0.15 eV, in r²SCAN+rVV10 (whose gaps are usually too narrow).", "A far one, in space group P-1, lies 168 meV per atom above the crystal. It gives no polarisation, since it has no gap, or one under 0.15 eV, in r²SCAN+rVV10 (whose gaps are usually too narrow).", "The remaining notes are on the crystal's structure and ground state.", "In r²SCAN+rVV10, a gap as narrow as this crystal's is often half the real one, or less."]}, "run_times": {"this_property": ["r²SCAN+rVV10 relaxation, 6 runs (16 atoms): from 13 s (48 k-points, 5 steps) to 72 s (192 k-points, 7 steps) on 16 vCPUs, summing to 4.5 min.", "r²SCAN+rVV10 single point (16 atoms, 100 k-points): 11 s on 16 vCPUs (AMD EPYC).", "r²SCAN+rVV10 single point (8 atoms, 200 k-points): 10 s on 4 vCPUs (AMD EPYC).", "r²SCAN+rVV10 single point with band energies, 9 runs: from 7 s (8 atoms, 128 k-points, bands at 80 k-points) to 33 s (16 atoms, 64 k-points, bands at 308 k-points) on 16 vCPUs (AMD EPYC), summing to 2.8 min.", "r²SCAN+rVV10 single point with band energies (8 atoms, 128 k-points, bands at 45 k-points): 13 s on 4 vCPUs (AMD EPYC).", "The learned potential PET-OMat, screening of polarisation-switching paths (16 atoms, 5 paths): 31 s on 4 vCPUs (AMD EPYC).", "Together these used 2.0 vCPU-hours."]}}